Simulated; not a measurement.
{"formula": "CsPbHoBr6", "space_group": "P312", "property": "band gap", "method": {"name": "HSE06, without phonons or spin–orbit coupling, but for the values that name the coupling", "program": "Our DFT code (and our DFT code for the ground state's spin–orbit coupling)", "known_error": "In our tests on ten halides of Tl or Pb, HSE06 without spin–orbit coupling missed the measured gap by 0.3 eV on average, either way."}, "notes": ["HSE06's band edges were sought on its k-mesh, at points where the ground state's bands lie at or near their edges, and where its own levels pointed to a narrower gap. So a place that symmetry doesn't fix is usually taken from those bands, and is only rough.", "Real 4f levels can lie within the gap, and absorb light below it.", "In our tests on five halides of Tl or Pb, HSE06's gap with the coupling was 0.4 to 1.0 eV narrower than the measured one.", "Coordinates of k are in the reciprocal axes of the conventional cell.", "The remaining notes are on the crystal's structure and ground state.", "Ho is calculated as trivalent, with its 4f electrons held in the core, so their moment and levels are left out. Its PAW file is pslibrary's, regenerated with an added f projector that was set by agreement with VASP."], "structure": {"cell": {"a": 7.616, "c": 7.384}, "sites": [["Cs", "1a", 0, 0, 0], ["Pb", "1d", "1/3", "2/3", 0.5], ["Ho", "1f", "2/3", "1/3", 0.5], ["Br", "6l", 0.3928, 0.0232, 0.7243]], "relaxed_in": "r²SCAN+rVV10", "starting_structure": "a calculated one from the Alexandria database"}, "values": {"band_gap_eV": 4.89, "gap_type": "direct", "valence_top_at": "near k = (0.33, 0.33, 0.27)", "conduction_bottom_at": "near k = (0.33, 0.33, 0.27)", "least_direct_gap_eV": 4.89, "band_gap_with_spin_orbit_eV": 3.94, "least_direct_gap_with_spin_orbit_eV": 3.94}, "ground_state": {"method": "r²SCAN+rVV10", "program": "Our DFT code, and our DFT code for spin–orbit coupling", "energy_above_hull_meV_per_atom": 46, "band_gap_eV": 4.37, "band_gap_with_spin_orbit_eV": 3.42, "magnetic_order_without_4f_moments": "none"}, "notes_on_the_results": {"notes": ["The gap with spin–orbit coupling is HSE06's, less the 0.95 eV that the coupling takes from the gap in r²SCAN+rVV10 on this structure. That is only an estimate. The least direct gap with it is estimated in the same way. HSE06 itself wasn't run with the coupling, which the build that ran it can't add with 4f electrons in the core.", "The remaining notes are on the crystal's structure and ground state.", "The earlier builds can't add it with PAW files that hold 4f electrons in the core. The two runs' gaps are 3.42 eV with the coupling and 4.37 eV without it, and the gap that is given adds that change to the ground state's own."]}, "run_times": {"this_property": ["Our DFT code, HSE06 single point with band energies (9 atoms, 3×3×3 k-mesh, bands at 5 k-points): 2.2 min on 16 vCPUs (Intel Xeon)."]}}